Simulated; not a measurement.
{"formula": "LaY2Cu2Al7", "space_group": "R-3m", "property": "relaxed structure and formation energy", "method": {"name": "r²SCAN", "program": "dft", "known_error": "On alloys and other crystals with few anions or none in our tests, it missed measured formation enthalpies by 0.05 eV per atom and volumes by 1.5% on average. Its competing phases and elements may have used any of our builds. Put on one zero, their energies agreed within 0.13 meV per atom in nine of ten, but about one magnetic run in fifty ended in another state."}, "notes": ["A learned potential took the relaxation's first steps, and DFT finished it. No distortion of lower symmetry was looked for, except any that an order of spins or orbitals brings, so the crystal may be unstable against one.", "The hull is built from a list of measured and predicted phases of these elements, in the same method. Most of those were relaxed by a learned potential and then loosely by DFT, which in a few left the potential's cell as it was.", "In our tests the cohesive energies of 22 transition metals missed by 0.4 eV per atom on average, and a compound carries its elements' errors in proportion.", "The states at the Fermi level are averaged over about 0.1 eV.", "A label such as Al1 counts that element's sites, in the structure's order.", "The formation energy is relative to double hcp La, hcp Y (ferromagnetic in r²SCAN, unlike the real metal; the moments lower that metal by about 40 meV per Y atom), fcc Cu and fcc Al.", "Our list of phases has no other structure of this formula, so none was compared."], "values": {"formation_energy_eV_per_atom": -0.549, "energy_above_hull_meV_per_atom": 0, "cohesive_energy_eV_per_atom": 4.31, "band_gap_eV": 0.0, "states_at_fermi_level_per_eV_per_atom": 0.43, "unenhanced_sommerfeld_coefficient_mJ_per_K2_per_mol_of_atoms": 1.02, "density_g_per_cm3": 4.64, "volume_Å3_per_atom": 18.85, "magnetic_order": "none", "dimensions_of_bonding": 3, "is_polar": false, "nearest_neighbours_Å": {"Cu–Al": 2.56, "Al–Al": 2.72, "La–Cu": 3.19, "Y–Al": 3.2}, "neighbours": {"La": "6 Cu at 3.19 Å, 12 Al at 3.43 Å and 2 Y at 3.64 Å", "Y": "12 Al (6 at 3.20, 3 at 3.25 and 3 at 3.27 Å), 3 Y at 3.43 Å and 1 La at 3.64 Å", "Cu": "6 Al (3 at 2.56 and 3 at 2.61 Å), 3 La at 3.19 Å and 3 Cu at 3.19 Å", "Al1": "6 Al at 2.77 Å and 6 Y at 3.25 Å [icosahedron]", "Al2": "2 Cu at 2.56 and 2.61 Å, 5 Al (2 at 2.72, 1 at 2.77 and 2 at 2.82 Å), 3 Y (2 at 3.20 and 1 at 3.27 Å) and 2 La at 3.43 Å [icosahedron]"}, "lowest_mixture_of_other_formulas": [{"formula": "YAl2", "space_group": "Fd-3m", "share_of_atoms": 0.5, "formation_energy_eV_per_atom": -0.581, "structure_is_from": "the Materials Project"}, {"formula": "LaCu2Al3", "space_group": "P6/mmm", "share_of_atoms": 0.5, "formation_energy_eV_per_atom": -0.484, "structure_is_by_analogy": true}], "energy_above_that_mixture_meV_per_atom": -17}, "structure": {"cell": {"a": 5.531, "c": 25.616}, "sites": [["La", "3a", 0, 0, 0], ["Y", "6c", 0, 0, 0.1421], ["Cu", "6c", 0, 0, 0.3354], ["Al", "3b", 0, 0, 0.5], ["Al", "18h", 0.1637, 0.8363, 0.254]], "relaxed_in": "r²SCAN", "before_relaxation": {"source": "a calculated one from the Open Quantum Materials Database", "space_group": "R-3m", "cell": {"a": 5.538, "c": 25.713}, "sites": [["La", "3a", 0, 0, 0], ["Y", "6c", 0, 0, 0.1418], ["Cu", "6c", 0, 0, 0.3353], ["Al", "3b", 0, 0, 0.5], ["Al", "18h", 0.1635, 0.8365, 0.2537]]}}, "notes_on_the_results": {"notes": ["The relaxed crystal is itself among the listed phases, one from OQMD.", "No lower state came from starting with parallel or opposed spins."]}, "run_times": {"relaxation_and_ground_state": ["The learned potential PET-MAD, first guess at the structure, which DFT may not use (12 atoms): 10 s on 4 vCPUs (Intel Xeon).", "r²SCAN single point, 8 runs (12 atoms): from 8 s (196 k-points, light settings) to 24 s (196 k-points, spin-polarised, light settings) on 4 vCPUs (AMD EPYC), summing to 2.0 min.", "r²SCAN single point, 4 runs (24 atoms, spin-polarised, light settings): from 12 s (98 k-points) to 21 s (100 k-points) on 16 vCPUs (AMD EPYC), summing to 60 s.", "r²SCAN relaxation (12 atoms, 196 k-points, 5 steps): 10 s on 16 vCPUs (AMD EPYC).", "r²SCAN single point with band energies (12 atoms, 196 k-points, bands at 150 k-points): 9 s on 16 vCPUs (AMD EPYC).", "Together these used 30 vCPU-minutes."]}}